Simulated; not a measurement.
{"formula": "Ni5Pt6Sb", "space_group": "Immm", "property": "Bader charges", "method": {"name": "r²SCAN, with Bader's analysis of the density", "program": "our DFT code", "known_error": "In our tests on over 100 crystals, our DFT code's and VASP's mean charges of an element differed by 0.01 e in the median, and by about 0.3 e at most, in perchlorates, where our DFT code's match a calculation with all the electrons."}, "notes": ["Sites are numbered by element in the order of the structure's list, and are given only where an element's atoms differ by 0.05 e or more.", "A Bader charge is not an oxidation state: in a salt it's usually smaller, and in an alloy it also counts how the atoms share the space.", "Our own script averages the atoms' charges, and gives any maximum of the density on a bond between two like atoms of a non-metal or metalloid to those atoms.", "Electrons between the atoms, as in an electride, count as an atom's unless the density has a maximum there.", "The values leave out spin–orbit coupling.", "The remaining notes are on the crystal's structure and ground state.", "r²SCAN can give a metal moments that are too large, or that the real one lacks, and can choose the wrong order."], "values": {"mean_charges_e": {"Ni": 0.42, "Pt": -0.5, "Sb": 0.91}, "charges_of_unlike_sites_e": {"Ni1": 0.48, "Ni2": 0.36, "Ni3": 0.44, "Pt1": -0.54, "Pt2": -0.48}, "mean_basin_volumes_Å3": {"Ni": 10.1, "Pt": 16.9, "Sb": 14.8}}, "structure": {"cell": {"a": 3.921, "b": 7.268, "c": 11.708}, "sites": [["Ni", "2a", 0, 0, 0], ["Ni", "4i", 0, 0, 0.3298], ["Ni", "4j", 0.5, 0, 0.1695], ["Pt", "4h", 0, 0.2689, 0.5], ["Pt", "8l", 0, 0.2457, 0.1697], ["Sb", "2d", 0.5, 0, 0.5]], "relaxed_in": "r²SCAN", "starting_structure": "a calculated one from the Alexandria database"}, "ground_state": {"method": "r²SCAN", "program": "our DFT code", "energy_above_hull_meV_per_atom": 41, "magnetic_order": "ferromagnetic"}, "run_times": {"this_property": ["Our DFT code, r²SCAN single point with Bader charges (12 atoms, 640 k-points, spin-polarised): 58 s on 16 vCPUs (AMD EPYC)."]}}